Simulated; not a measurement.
{"material": "amorphous Sn₆₄Ga₂₇Zn₉ oxide", "family": "amorphous oxide semiconductors", "design": {"base": "Sn", "second": "Zn", "second_percent": 9, "third": "Ga", "third_percent": 27, "fourth": null, "fourth_percent": 0}, "nominal_atomic_percent": {"Ga": 9.73, "O": 63.96, "Sn": 23.06, "Zn": 3.24}, "method": "One cell of this glass, which learned potentials quenched from the melt and DFT then relaxed. One cell's values scatter about the glass's. Springs kept the hot anions from pairing. So fast a quench leaves more disorder than a real glass has, and the composition may really crystallise or unmix. VASP then calculated the cells in r²SCAN+rVV10 at one k-point, without spin. A cell counts as relaxed if no force is over 0.15 eV/Å. A learned potential proposes how the ions follow a strain or a field, and directions in which it slides are pinned. That can leave one cell's modulus a fifth too high. The moduli are Voigt's averages, an upper bound. Neighbours are counted within 1.32 times the cation's usual distance to its three nearest anions, and their means are over the cations. The mean bond length averages each kind of bond's median. The formation energy is from the elements' crystals and molecules, whose runs had their own cutoff and k-meshes, with no correction. The electrons' responses are plain r²SCAN's. ε∞ is from our DFT code, by perturbation theory on a 3×3×3 mesh, with the cells as VASP had relaxed them. The ions' part of κ is VASP's, with Born charges from a finite field at one k-point. The spectrum is VASP's, of independent electrons on a 3×3×3 mesh, with the empty bands raised by HSE06's shift. Tauc's line is fitted where α is 30,000 to 200,000 per cm, and no gap is given where it ends well below the cells' lowest transitions. The index is at 633 nm, from our DFT code's ε∞, with that spectrum's dispersion.", "check_against_measurements": {"summary": "Against measurements on dense films and bulk glasses of oxides and oxynitrides, this method's mean error, and its root-mean-square error in a change, were: density 1% low and 5% (45 cases); Young's modulus 18% low and 21% (29 cases); index 1% high and 3% (34 cases); dielectric constant κ 3% low and 37% (76 cases); Tauc gap 13% low and 23% (31 cases, and 1 with no value). Over amorphous materials of all sorts, they were 1% high and 2% for 50 bond lengths, and 1% high and 13% for 53 coordination numbers. No formation energy or thermal conductivity was compared. Those cases had ε∞ from VASP's finite field at one k-point, so the index and κ with our DFT code's ε∞ haven't been compared with measurements.", "properties": {"density": {"bar": "met", "least_change_taken_as_resolved": "12%"}, "Young's modulus": {"bar": "missed, with an error in a change of 21% (23% among films), against a bar of 11% and 64% for predicting no change", "least_change_taken_as_resolved": "26%"}, "refractive index": {"bar": "missed, with an error in a change of 4.1% among films, against a bar of 3.5% and 19% for predicting no change", "least_change_taken_as_resolved": "7%"}, "dielectric constant κ": {"bar": "missed, with an error in a change of 37% (45% among films), against a bar of 15% and 90% for predicting no change", "least_change_taken_as_resolved": "57%"}, "mean bond length": {"bar": "missed, with an error in a change of 2.7% among films, against a bar of 2% and 22% for predicting no change", "least_change_taken_as_resolved": "4%"}, "mean coordination number": {"bar": "missed, with an error in a change of 13% (15% among films), against a bar of 10% and 69% for predicting no change", "least_change_taken_as_resolved": "17%"}}}, "atoms_in_the_cell": {"Ga": 10, "O": 64, "Sn": 23, "Zn": 3}, "density_g_per_cm3": 6.146, "youngs_modulus_gpa": 125.191, "mean_coordination": 5.417, "mean_bond_length_angstrom": 2.017, "formation_energy_ev_per_atom": -1.79, "static_dielectric_constant": 12.707, "refractive_index": 2.073, "bulk_modulus_gpa": 104.037, "shear_modulus_gpa": 48.171, "electronic_dielectric_constant": 4.108, "hse06_gap_between_levels_at_gamma_ev": 2.445, "failures": [], "structure_from_the_learned_potential": {"cubic_cell_side_angstrom": 10.814, "positions_angstrom": {"Ga": [[2.93, 7.645, 0.463], [5.223, 4.428, 6.815], [3.115, 2.139, 7.779], [7.028, 9.211, 5.937], [10.629, 1.998, 7.259], [3.454, 10.012, 8.994], [6.768, 2.85, 4.726], [8.691, 0.507, 5.211], [1.144, 1.239, 10.159], [6.486, 8.995, 9.236]], "O": [[10.643, 8.149, 7.341], [2.158, 10.59, 5.374], [8.169, 1.741, 3.951], [0.056, 8.854, 4.692], [8.159, 9.731, 4.482], [1.601, 8.756, 1.792], [2.576, 0.741, 0.467], [7.583, 8.756, 7.77], [3.543, 6.0, 10.27], [2.369, 6.553, 7.423], [9.27, 2.993, 6.595], [2.664, 4.855, 4.111], [7.308, 0.245, 6.478], [3.49, 3.454, 1.453], [5.173, 0.951, 1.109], [7.721, 1.717, 8.964], [10.638, 3.052, 3.971], [8.746, 4.476, 1.71], [8.933, 3.879, 9.827], [7.565, 7.118, 2.702], [9.433, 9.17, 2.17], [1.502, 2.378, 6.545], [8.264, 1.595, 1.279], [5.351, 10.365, 8.752], [10.408, 0.606, 5.942], [5.058, 5.414, 3.101], [3.549, 10.187, 3.178], [4.28, 7.795, 1.825], [3.473, 3.905, 7.318], [10.507, 1.595, 8.97], [10.635, 1.677, 0.665], [6.32, 5.028, 0.526], [0.419, 5.006, 6.41], [2.752, 9.111, 7.543], [2.207, 6.202, 1.644], [4.429, 5.984, 6.004], [2.35, 2.988, 9.945], [6.206, 4.913, 8.388], [5.192, 7.578, 8.461], [8.482, 5.331, 6.874], [2.771, 7.801, 4.634], [3.803, 9.152, 10.549], [9.597, 6.573, 9.044], [5.085, 3.547, 5.141], [0.809, 0.395, 3.129], [1.353, 7.939, 10.16], [6.523, 9.83, 2.146], [0.802, 5.27, 9.771], [5.146, 9.166, 5.763], [4.353, 1.119, 6.701], [2.361, 0.688, 8.713], [4.777, 2.255, 8.994], [6.638, 2.954, 6.825], [5.749, 1.013, 4.216], [0.336, 4.239, 1.212], [6.134, 3.077, 2.737], [6.593, 7.7, 10.569], [7.867, 9.907, 10.423], [7.763, 4.427, 4.325], [9.518, 7.172, 0.709], [7.948, 7.547, 5.572], [2.986, 1.975, 3.907], [10.643, 10.297, 10.281], [10.055, 6.196, 4.075]], "Sn": [[6.116, 1.176, 7.827], [9.861, 2.838, 2.068], [2.146, 4.644, 0.342], [9.615, 4.643, 5.218], [1.095, 1.55, 4.725], [5.505, 6.081, 9.907], [4.005, 7.746, 6.821], [8.797, 7.242, 7.364], [4.02, 2.087, 10.814], [0.787, 6.864, 8.577], [7.726, 8.512, 1.217], [9.03, 0.824, 10.316], [6.978, 5.121, 2.43], [9.795, 5.309, 0.02], [8.02, 3.761, 8.13], [4.18, 3.573, 3.383], [10.802, 8.745, 0.656], [9.166, 7.961, 3.948], [2.35, 5.036, 6.095], [1.676, 9.33, 3.684], [6.724, 1.022, 2.421], [3.468, 6.609, 3.191], [4.197, 0.082, 4.992]], "Zn": [[4.65, 9.709, 1.478], [2.518, 0.889, 2.292], [0.911, 9.472, 6.501]]}}, "structure_relaxed_by_dft": {"cubic_cell_side_angstrom": 10.788, "positions_angstrom": {"Ga": [[2.923, 7.621, 0.47], [5.224, 4.434, 6.788], [3.11, 2.143, 7.765], [7.015, 9.193, 5.909], [10.614, 2.002, 7.246], [3.439, 9.985, 8.964], [6.751, 2.831, 4.719], [8.688, 0.517, 5.198], [1.146, 1.243, 10.134], [6.465, 8.977, 9.216]], "O": [[10.6, 8.124, 7.322], [2.155, 10.585, 5.365], [8.192, 1.746, 3.908], [0.064, 8.814, 4.684], [8.158, 9.711, 4.457], [1.594, 8.749, 1.782], [2.597, 0.731, 0.448], [7.569, 8.748, 7.749], [3.529, 5.968, 10.247], [2.369, 6.523, 7.411], [9.241, 2.97, 6.559], [2.636, 4.839, 4.117], [7.305, 0.254, 6.463], [3.474, 3.446, 1.458], [5.176, 0.952, 1.099], [7.705, 1.713, 8.935], [10.627, 3.055, 3.98], [8.717, 4.449, 1.709], [8.905, 3.853, 9.814], [7.55, 7.095, 2.694], [9.418, 9.161, 2.157], [1.51, 2.428, 6.521], [8.231, 1.61, 1.242], [5.33, 10.348, 8.718], [10.408, 0.591, 5.947], [5.049, 5.401, 3.114], [3.535, 10.176, 3.164], [4.28, 7.77, 1.841], [3.476, 3.919, 7.332], [10.476, 1.638, 8.966], [10.629, 1.629, 0.705], [6.284, 4.998, 0.526], [0.391, 5.024, 6.433], [2.731, 9.088, 7.509], [2.192, 6.181, 1.659], [4.438, 5.979, 5.959], [2.345, 2.979, 9.918], [6.205, 4.896, 8.378], [5.181, 7.553, 8.42], [8.45, 5.314, 6.86], [2.781, 7.798, 4.639], [3.811, 9.117, 10.517], [9.54, 6.54, 9.034], [5.046, 3.516, 5.138], [0.787, 0.407, 3.128], [1.344, 7.913, 10.122], [6.51, 9.803, 2.152], [0.789, 5.245, 9.75], [5.131, 9.153, 5.737], [4.343, 1.13, 6.678], [2.33, 0.682, 8.666], [4.773, 2.256, 8.971], [6.63, 2.947, 6.794], [5.772, 1.003, 4.215], [0.337, 4.204, 1.225], [6.113, 3.066, 2.728], [6.586, 7.665, 10.541], [7.835, 9.893, 10.403], [7.735, 4.418, 4.321], [9.503, 7.151, 0.72], [7.927, 7.515, 5.546], [2.983, 1.965, 3.9], [10.606, 10.263, 10.21], [10.043, 6.168, 4.05]], "Sn": [[6.106, 1.179, 7.8], [9.833, 2.811, 2.084], [2.131, 4.629, 0.349], [9.584, 4.634, 5.206], [1.101, 1.559, 4.721], [5.487, 6.066, 9.879], [3.984, 7.727, 6.781], [8.759, 7.222, 7.35], [4.03, 2.1, 0.003], [0.768, 6.829, 8.543], [7.705, 8.49, 1.215], [9.009, 0.826, 10.284], [6.956, 5.099, 2.43], [9.764, 5.283, 0.032], [8.008, 3.747, 8.107], [4.165, 3.565, 3.379], [10.776, 8.732, 0.637], [9.152, 7.935, 3.928], [2.324, 4.998, 6.1], [1.674, 9.315, 3.681], [6.722, 1.02, 2.407], [3.462, 6.59, 3.202], [4.193, 0.092, 4.971]], "Zn": [[4.636, 9.694, 1.474], [2.483, 0.901, 2.267], [0.898, 9.471, 6.502]]}}, "run_times": ["melt and quench on the learned potential PET-MAD-S 1.6, 6 runs (100 to 103 atoms): 2,400 to 3,637 s each on 16 vCPUs (AMD EPYC, Intel Xeon).", "r²SCAN response to a field in our DFT code, 4 runs (100 to 102 atoms): 27 to 29 s each on one H100."]}